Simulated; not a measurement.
{"formula": "RbOsTeO6", "space_group": "P312", "property": "band gap", "method": {"name": "HSE06, without phonons or spin–orbit coupling", "program": "dft", "known_error": "In our one test on a magnet of a 4d or 5d metal HSE06's gap was about 2 eV wider than the measured one, and in 44 magnetic insulators of 3d metals it missed by 0.7 eV on average."}, "notes": ["Whether the gap is direct is judged in the zone of the magnetic cell, which is twice as large as the crystal's primitive cell and folds its bands.", "Spin–orbit coupling, which is left out, may change this gap.", "The remaining notes are on the crystal's structure and ground state.", "The magnetic orders were compared without spin–orbit coupling, which is strong on Os, and can change which is lowest.", "r²SCAN can choose the wrong magnetic order, or give one to a crystal that really has none."], "caution": "The crystal's structure or ground state is in some doubt; see the notes after the results.", "structure": {"cell": {"a": 5.229, "c": 6.358}, "sites": [["Rb", "1a", 0, 0, 0], ["Os", "1d", "1/3", "2/3", 0.5], ["Te", "1f", "2/3", "1/3", 0.5], ["O", "6l", -0.0014, 0.3774, 0.669]], "relaxed_in": "r²SCAN", "starting_structure": "a calculated one from the Alexandria database"}, "values": {"band_gap_eV": 2.03, "gap_type": "indirect", "least_direct_gap_eV": 2.11, "band_gap_with_spin_orbit_eV": null}, "ground_state": {"method": "r²SCAN", "program": "dft", "energy_above_hull_meV_per_atom": 16, "band_gap_eV": 0.79, "band_gap_with_spin_orbit_eV": 0.71, "magnetic_order": "antiferromagnetic"}, "notes_on_the_results": {"notes": ["HSE06 with spin–orbit coupling isn't set up here for magnets. The change that the coupling makes in r²SCAN would leave a gap of 1.96 eV, but what it does to this partly filled shell there needn't hold in HSE06.", "The remaining notes are on the crystal's structure and ground state.", "A non-collinear magnetic order, of which none was calculated, is likely to be lower."]}, "run_times": {"this_property": ["HSE06 single point with band energies (18 atoms, 24 k-points, bands at 4 k-points, spin-polarised): 79 s on 16 vCPUs (Intel Xeon)."]}}